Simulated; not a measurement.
{"formula": "ScZrGa6", "space_group": "P4/mmm", "property": "orbital make-up of the electronic states", "method": {"name": "r²SCAN, with Löwdin's projections of the states", "program": "our DFT code", "known_error": "In our tests on 61 crystals, our DFT code and VASP agreed within 0.05 eV on a centre and 1 point on a share nine times in ten, but another choice of orbitals often changes a share by 10 to 60% of itself, and typically moves a centre by 0.1 eV, or by 0.3 for an early metal's d and 0.7 for a metal's p."}, "notes": ["Our DFT code projects the states on free atoms' orbitals, made orthogonal by Löwdin's method, and our own script averages over energy, so counts and shares are approximate.", "A shell's centre is the mean energy of the middle 80% of its filled states, over all its element's atoms, and its marks are the means around their 10% and 90% points. Its count includes its share of the bonds, so a formally empty shell has one too.", "Energies are from the Fermi level, and states are counted down to −17 eV. A shell may have gaps between its marks, so its centre is a mean and needn't be a level. Weight in a distant band can pull a mark far out, and the centre too.", "Densities of states are of both spins, and are converged to about 5%, except beside narrow peaks and in dips. Those at the Fermi level are averaged over about 0.1 eV, so beside a steep edge they take in its tail.", "The rest of the states lies in shells that aren't named, such as most elements' outer s, or in no orbital, as between the atoms. Most metals' empty p shells aren't projected on, so their neighbours' counts and shares take in part of that weight.", "The d shell of Sc is wide enough to take in part of the neighbours' states, so its weight in the filled states and at the Fermi level can be too high."], "values": {"filled_shells": {"Sc 3d": {"electrons_per_atom": 2.1, "centre_eV": -2.53, "lower_mark_eV": -6.5, "upper_mark_eV": -0.5}, "Zr 4d": {"electrons_per_atom": 3.3, "centre_eV": -2.8, "lower_mark_eV": -6.7, "upper_mark_eV": -0.7}, "Ga 4s": {"electrons_per_atom": 1.1, "centre_eV": -6.66, "lower_mark_eV": -10.3, "upper_mark_eV": -2.1}, "Ga 4p": {"electrons_per_atom": 2.0, "centre_eV": -4.08, "lower_mark_eV": -8.9, "upper_mark_eV": -1.2}}, "states_at_the_fermi_level_per_eV_per_atom": 0.29, "mean_states_per_eV_per_atom_in_ranges_from_the_fermi_level": {"−1.5 to 0 eV": 0.3, "−0.3 to 0 eV": 0.31, "0 to 0.3 eV": 0.31, "0 to 1.5 eV": 0.44}, "shares_at_the_fermi_level_percent": {"Ga 4p": 42, "Ga 4s": 21, "Sc 3d": 17, "Zr 4d": 16, "the rest": 4}, "states_at_the_fermi_level_per_eV_per_atom_of_its_element": {"Sc 3d": 0.38, "Zr 4d": 0.37, "Ga 4s": 0.08, "Ga 4p": 0.16}}, "structure": {"cell": {"a": 5.778, "c": 4.067}, "sites": [["Sc", "1a", 0, 0, 0], ["Zr", "1c", 0.5, 0.5, 0], ["Ga", "2f", 0, 0.5, 0], ["Ga", "4k", 0.2476, 0.2476, 0.5]], "relaxed_in": "r²SCAN", "starting_structure": "a calculated one from the Alexandria database"}, "ground_state": {"method": "r²SCAN", "program": "our DFT code", "energy_above_hull_meV_per_atom": 11, "magnetic_order": "none"}, "notes_on_the_results": {"notes": ["Within 1.5 eV of the Fermi level the density of states, per eV and atom and averaged over about 0.1 eV, is highest (0.64) at the upper end of that range. Within 1.5 eV of the Fermi level it is lowest (0.25) at +0.05 eV."]}, "run_times": {"this_property": ["Our DFT code, r²SCAN single point with density of states (8 atoms, 324 k-points, 2,304-point k-mesh for the density of states): 14 s on 16 vCPUs (AMD EPYC)."]}}